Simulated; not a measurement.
{"formula": "Ba5In4Te4S7", "space_group": "Imm2", "property": "relaxed structure and ground state", "method": {"name": "BLYP", "program": "dft", "in_general": "The crystal is relaxed with density functional theory in a plane-wave PAW code, using BLYP, a GGA functional, with spin. DFT starts from a learned potential's guess (PET-MAD or PET-OMat) where that lies near the starting structure, and from the starting structure too where the guess goes far. A few collinear magnetic orders are tried wherever a moment survives, and the relaxation keeps the starting symmetry unless such an order lowers it. All this is at 0 K, for perfectly ordered crystals, without zero-point energy, spin–orbit coupling, a Hubbard U or long-range dispersion forces.", "caveats": ["Spin–orbit coupling, which is left out, may narrow this gap. In our tests on 257 tellurides, pooled over methods from PBE and r²SCAN to hybrids and G₀W₀, it took 0.2 eV off the gap in the median, and up to 0.6."]}, "values": {"volume_Å3_per_atom": 35.33, "density_g_per_cm3": 4.42, "formation_energy_eV_per_atom": -1.386, "band_gap_eV": 1.09, "least_direct_gap_eV": 1.09, "magnetic_order": "none"}, "structure": {"cell": {"a": 4.503, "b": 40.949, "c": 7.664}, "sites": [["Ba", "2a", 0, 0, 0], ["Ba", "4d", 0, 0.1131, 0.1459], ["Ba", "4d", 0, 0.1813, 0.6455], ["In", "4d", 0, 0.3024, 0.6171], ["In", "4d", 0, 0.4474, 0.0039], ["Te", "4d", 0, 0.0877, 0.6371], ["Te", "4d", 0, 0.2386, 0.0405], ["S", "2b", 0, 0.5, 0.1821], ["S", "4d", 0, 0.3405, 0.8718], ["S", "4d", 0, 0.3484, 0.3951], ["S", "4d", 0, 0.4481, 0.673]], "relaxed_in": "BLYP", "starting_structure": "a measured one from the Crystallography Open Database", "before_relaxation": {"space_group": "Imm2", "cell": {"a": 4.376, "b": 39.11, "c": 7.345}, "sites": [["Ba", "2a", 0, 0, 0], ["Ba", "4d", 0, 0.1141, 0.1521], ["Ba", "4d", 0, 0.1851, 0.652], ["In", "4d", 0, 0.3017, 0.6329], ["In", "4d", 0, 0.4457, 0.0138], ["Te", "4d", 0, 0.0891, 0.6554], ["Te", "4d", 0, 0.2405, 0.0737], ["S", "2b", 0, 0.5, 0.1836], ["S", "4d", 0, 0.3414, 0.8857], ["S", "4d", 0, 0.3464, 0.3995], ["S", "4d", 0, 0.4477, 0.6741]]}}, "measured": ["Measured at an unlisted temperature: a = 4.376 Å, b = 39.110 Å and c = 7.345 Å (Tan et al., Dalton Transactions, 2015; COD 7034476). The relaxed volume is 12.4% larger. In the measured cell, the relaxed fractional coordinates put every atom within 0.18 Å of its measured place."], "notes_on_the_results": {"notes": ["Relaxed Ba₅In₄Te₄S₇: space group Imm2, 20 atoms in the primitive cell, 35.33 Å³ per atom, 4.42 g/cm³", "Neighbours: Ba1 has 6 S (2 at 3.32 and 4 at 3.37 Å) [BaS₆ trigonal prism]. Ba2 has 6 S (2 at 3.35, 2 at 3.37 and 2 at 3.42 Å) and 2 Te at 3.91 and 4.04 Å. Ba3 has 4 S at 3.20 Å and 4 Te (2 at 3.83 and 2 at 4.06 Å). In1 has 2 S at 2.50 and 2.54 Å (94° apart) and 2 Te at 2.87 Å [InS₂Te₂, with angles of 94, 103, 107 and 122°]. In2 has 2 S at 2.54 and 2.55 Å (122° apart) and 2 Te at 2.86 Å [InS₂Te₂ tetrahedron, angles 103 to 122°]. Te1 and Te2 have 2 In at 2.86 to 2.87 Å (103 to 104° apart) and 3 Ba at 3.83 to 4.06 Å. S1 has 2 In at 2.55 Å (115° apart) and 2 Ba at 3.32 Å. S2, S3 and S4 have 1 In at 2.50 to 2.54 Å and 4 Ba at 3.20 to 3.42 Å.", "Formation energy: −1.386 eV per atom, from bcc Ba (space group Im-3m), tetragonal In (space group I4/mmm), trigonal Te (space group P3_121) and orthorhombic S₈ (space group Fddd).", "Magnetism: no moments survive from a start with parallel spins.", "Band gap (BLYP): 1.09 eV, direct, at Γ. The valence bands are as high at the zone-boundary point k = (0, 1, 0), to within 0.01 eV. Spin–orbit coupling, which is left out, may narrow this gap. In our tests on 257 tellurides, pooled over methods from PBE and r²SCAN to hybrids and G₀W₀, it took 0.2 eV off the gap in the median, and up to 0.6. Here k is in the reciprocal axes of the conventional cell."]}, "run_times": {"this_calculation": ["BLYP single point (20 atoms, 15 k-points, spin-polarised): 32 s on 4 vCPUs (Intel Xeon).", "BLYP relaxation, 2 runs (20 atoms, 15 k-points): 31 s (4 steps) and 35 s (7 steps) on 4 vCPUs (Intel Xeon).", "BLYP relaxation (20 atoms, 80 k-points, 2 steps): 39 s on 16 vCPUs (Intel Xeon).", "BLYP single point with band energies (20 atoms, 15 k-points, bands at 38 k-points): 33 s on 16 vCPUs (AMD EPYC).", "BLYP single point with band energies (20 atoms, 15 k-points, bands at 8 k-points): 38 s on 4 vCPUs (Intel Xeon).", "Together these used 28 vCPU-minutes."]}}